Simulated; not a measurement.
{"formula": "C6H4Ag2N2O5", "space_group": "P2_1/c", "property": "point defect", "of": {"defect": "Ag vacancy", "site": ["Ag", "4e", 0.0212, 0.1107, 0.4673]}, "method": {"name": "r²SCAN+rVV10 supercell at one k-point, searched from several starting structures in PBEsol, corrected for its size, and set against HSE06's band edges", "program": "VASP 6.6.1, with our DFT code for the band edges and the permittivity, and pydefect 0.10.1 for the correction"}, "notes": ["The remaining notes are on the crystal's structure and ground state.", "r²SCAN+rVV10 puts Cu's and Ag's filled d levels too high, so such a compound's gap is typically 0.6 to 1.1 eV too narrow, and can close."], "caution": "Some of these results are doubtful; see the notes after them.", "values": {"host_band_gap_eV": 2.9, "stable_charges": [0, -1], "further_charges_may_be_stable": true, "transition_levels": [{"charges": "0/-1", "above_valence_band_eV": null, "below_conduction_band_eV": null}], "formation_energy_with_fermi_level_at_valence_band_top_eV": {"0": null, "-1": 2.05}, "formation_energy_with_fermi_level_in_mid_gap_eV": 0.6, "growth_for_these_energies": {"chemical_potentials_from_elements_at_0_K_eV": {"Ag": 0.0}, "in_equilibrium_with": ["the phases into which the crystal would decompose, in its place", "elemental Ag", "elemental C", "solid CO₂ from the Materials Project", "solid C₃H₃O₃N₃ from the Materials Project"]}}, "structure": {"cell": {"a": 7.328, "b": 15.986, "c": 7.134, "beta": 113.2}, "sites": [["Ag", "4e", 0.0212, 0.1107, 0.4673], ["Ag", "4e", 0.2587, 0.604, 0.8402], ["C", "4e", 0.0412, 0.1891, 0.9873], ["C", "4e", 0.2276, 0.2194, 0.1588], ["C", "4e", 0.352, 0.0697, 0.2712], ["C", "4e", 0.3712, 0.1639, 0.285], ["C", "4e", 0.4225, 0.1697, 0.8276], ["C", "4e", 0.4347, 0.7247, 0.5473], ["O", "4e", 0.0121, 0.1112, 0.9759], ["O", "4e", 0.0681, 0.7423, 0.6337], ["O", "4e", 0.1827, 0.5153, 0.2465], ["O", "4e", 0.2732, 0.0374, 0.3819], ["O", "4e", 0.424, 0.0315, 0.1638], ["N", "4e", 0.255, 0.1981, 0.6834], ["N", "4e", 0.4616, 0.6927, 0.068], ["H", "4e", 0.1632, 0.5072, 0.372], ["H", "4e", 0.3259, 0.5241, 0.2868], ["H", "4e", 0.2993, 0.7031, 0.4263], ["H", "4e", 0.442, 0.1026, 0.8461]], "relaxed_in": "r²SCAN+rVV10", "starting_structure": "a measured one from the Crystallography Open Database"}, "ground_state": {"method": "r²SCAN+rVV10", "program": "our DFT code", "energy_above_hull_meV_per_atom": 235, "magnetic_order": "none"}, "notes_on_the_results": {"notes": ["Charges from +3 to −1 were calculated, in a supercell of 228 atoms whose images lie 12.1 Å apart. There, at one mean-value k-point, away from Γ, VASP relaxed twelve defect structures with PBEsol, and then, with r²SCAN+rVV10, the best at each charge that the defect held. A relaxation stops, often at its first step in the second functional, once it is predicted to gain under 4 meV more in the first or 8 meV in the second, and that gain is counted. One that runs out of steps may have up to 50 meV left. The size correction (after Kumagai and Oba) uses a static permittivity taken as 5.9 to 6.5 by axis. In our DFT code's perturbation theory with r²SCAN a polar vibration is too near zero in frequency to fix the permittivity, and that vibration is taken as real and very soft. Of two sites it is on the one that is lowest at a charge of +1, by 0.15 eV in PBEsol. Its other charges were started only there, and on another site its levels may differ.", "Aligned by the mean electrostatic potential, HSE06's valence-band top lies 0.83 eV below r²SCAN+rVV10's, and its conduction-band bottom 0.46 eV above r²SCAN+rVV10's, whose gap is 1.61 eV with the supercell's settings. Unless it is said below, a deep level stays put while those edges move, so its depth changes by that edge's shift.", "The level (0/−1) isn't settled: at a charge of 0, not every starting structure settled in the search for a distortion that traps its hole. It isn't known whether the defect can turn positive.", "At a charge of −1, one H atom nearby moves 1.5 Å towards the site, and then has 1 O at 0.98 Å.", "By these energies the crystal can't form from H₂, N₂ and O₂ at 1000 K and 1 bar (−0.71 eV for H, −1.03 eV for N and −1.10 eV for O), so, of the growths that its competing phases allow, the one that needs the least of those gases is taken, whether or not it is the best. These energies put the crystal 235 meV per atom above its competing phases of other formulas, so it is taken as level with them, which narrows the chemical potentials' range or fixes them.", "These further numbers aren't settled. At a charge of 0 the search for a trapped hole found one that is bound by 1.27 eV, but its level reached the gap's other edge, where this method can't follow it. The distortion that traps the hole costs 0.76 eV, so that its light would peak at 0.87 eV. With a calculated band mass of 3.5 free-electron masses, a hydrogen-like model would bind the hole at a charge of 0 by roughly 1.2 eV, though it doesn't hold for so tight an orbit.", "These numbers aren't settled, and are only for information. With the Fermi level at the valence-band top, the formation energy came out at 1.80 eV or less at a charge of 0. A bound isn't a run's energy, but that of the next charge with a weakly bound carrier added.", "With the Fermi level less than 0.85 eV below the conduction-band bottom its energy is below zero, so it would form until it had pushed the Fermi level back. No growth is in equilibrium with so unstable a crystal. Its own atoms' chemical potentials are on average 0.24 eV higher than those that are used, and one element's may be many times that, which would shift the formation energies, but not the levels.", "Only the nearest neighbours are listed, so longer bonds may be left out. HSE06 often makes so wide a gap too narrow, by a few tenths of an eV or, in the widest, by over 2 eV, so levels may lie further from one edge or both than is given, and one just inside the true gap may be missed. The edges' error also passes into the formation energies of charged states, and of those with a shallow or localised carrier.", "The remaining notes are on the crystal's structure and ground state.", "Its volume ends 7% smaller than in the measured structure from which it began."], "on_the_method": {"known_error": "This sort of defect wasn't checked systematically, but donors' levels deeper than 0.1 eV were 0.4 eV from measured ones on average, and anion vacancies' 0.6 eV; formation energies were 0.5 eV off for Schottky and Frenkel pairs, nearly all in halides, and a like calculation of neutral oxygen vacancies was 0.8 eV off."}}, "run_times": {"this_property": ["Our DFT code, r²SCAN single point, 2 runs (76 atoms): 12 s (16 k-points) and 37 s (60 k-points) on 16 vCPUs (AMD EPYC).", "Our DFT code, r²SCAN single point with band energies, 3 runs (76 atoms): from 24 s (24 k-points, bands at 4 k-points) to 32 s (16 k-points, bands at 49 k-points) on 16 vCPUs (AMD EPYC), summing to 81 s.", "Our DFT code, HSE06 single point with band energies (76 atoms, 12 k-points, bands at 2 k-points): 6.3 min on 32 vCPUs (AMD EPYC).", "Our DFT code, r²SCAN DFPT Γ-point phonons, permittivity and Born charges with their ground state (76 atoms, 20 k-points, further k-points of its own for the field's response): 24 min on 16 vCPUs (AMD EPYC).", "Our DFT code, r²SCAN DFPT Γ-point phonons with their ground state (76 atoms, 84 k-points): 37 min on 16 vCPUs (Intel Xeon).", "pydefect, finite-size charge corrections, 24 runs: 2 to 5 s each on 4 vCPUs, summing to 74 s.", "Its runs, timed or not, include those on the perfect crystal, and any on an element, but not those behind its hull of competing phases."]}}